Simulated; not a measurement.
{"formula": "ZnO", "crystal": "ZnO", "space_group": "P6_3mc", "property": "how much a point defect lowers the lattice thermal conductivity", "of": {"defect": "Y on Zn's site", "site": "2b (0.3333, 0.6667, -0.0003)", "charge": 1, "unpaired_electrons": 0, "guest's_distance_from_that_site_in_r²SCAN_Å": 0.1, "masses_amu": {"Y": 88.9, "Zn": 65.4}, "1e20_per_cm3_as_percent_of_the_atoms": 0.12}, "series": ["Defects on Zn's site in ZnO, at a charge of +1, as scatterers of heat", "Y on Zn's site in ZnO, at each charge, as a scatterer of heat", "Y on Zn's site in different crystals, at a charge of +1, as a scatterer of heat"], "method": {"programs": "VASP 6.6.1 for the forces, phono3py 4.13 for three-phonon scattering and the Boltzmann equation, FourPhonon 1.3 for four-phonon scattering, and our own scripts for the sum over the three lowest branches, isotope scattering (by Tamura's formula), relaxations, force constants and T-matrix", "steps": ["The defect's spin and starting structure were taken from a separate search of ours in VASP, among several structures. By that search's energies in r²SCAN, set against HSE06's band edges, this is its stable charge for Fermi levels from 0 to 2.51 eV above the valence-band top, in a gap of 2.54 eV.", "It was relaxed in r²SCAN in supercells of 72 and 192 sites, and from r²SCAN's structure in HSE06 and in PBEsol in 72, each at that method's own lattice constants, in a uniform background charge. Since one k-point can distort a defect in the small supercell, r²SCAN relaxed it there with 3 symmetric ones, and the force that one alone then leaves was taken out of the other two methods' relaxations. Its distances and stretching constants are given for the large supercell in r²SCAN, and for the small one in the other two.", "In each of those, force constants were calculated for the guest and its first neighbours, and for any far-moved or spin-bearing atoms and their neighbours, by moves of ±0.02 Å, with symmetry used for equivalent atoms. In r²SCAN's small supercell that was done for the nearest 18 atoms, out to about the second neighbours, and every method takes the outer ones' part from there. HSE06 and PBEsol take the change from the small supercell to the large one from r²SCAN. Further out, to about 9 Å, the change in the force constants comes from the defect's strain and the pure crystal's third-order constants.", "Each phonon's rate of scattering is the T-matrix's, which holds to all orders for one defect in an endless crystal (after Mingo and others, 2010). It's averaged over the defect's orientations, multiplied by the concentration, and added to the phonon's other rates. A rate that is given for a frequency is a weighted mean over the phonons within about 12% of it, each scaled to it as the fourth power (or within about 20% and as the square, for the pure crystal's). So near a sharp resonance it can be far from the rate at that very frequency. Mass and bonds interfere, so their separate parts don't add up to the whole. A resonance here is a frequency at which one scattering channel's phase shift rises through an odd multiple of π/2, where that channel scatters as strongly as it can. It may be sharp or very broad, and is counted only if the shift goes on by at least 0.1π before it falls back. The shifts are found with the crystal's spectrum smoothed over about 0.2% of its highest frequency, so a resonance that needs a sharper feature of that spectrum, such as a flat band's edge, isn't counted. In 200 tests on coarser grids of frequencies and wavevectors, 96% gave the same result within 3%. In the others the lowest resonance moved by up to 60%, or was found on only one grid.", "The pure crystal was relaxed in each method, at 0 K and with no thermal expansion. HSE06's was relaxed in r²SCAN with the hybrid's change in the forces and stress added, as found in a supercell of 72 atoms.", "Its harmonic force constants come from moving each atom by ±0.02 Å, in r²SCAN in a supercell of 192 atoms. HSE06's and PBEsol's are those, plus the method's own difference from r²SCAN in 72 atoms. Each supercell has one k-point, away from Γ, and a cutoff of 420 eV. The dipoles' long-range part has VASP's Born charges in PBEsol, and the electronic permittivity in r²SCAN from our DFT code. It's multiplied by 1.09 in HSE06 and 0.88 in PBEsol, as fitted to their distant force constants.", "Its third- and fourth-order constants were fitted to the forces in small, randomly shaken supercells, in r²SCAN and in PBEsol. HSE06 has no fit of its own. It takes r²SCAN's, with the third order multiplied by 0.94, the ratio of the two methods' cubic forces in one shaken supercell.", "The conductivity is the lattice's alone, with three-phonon, four-phonon and natural isotope scattering, and is a mean over directions unless one is named. Relaxation times were summed over a mesh of 10,625 wavevectors, except in the three lowest branches, which our own script summed over 6,000 distinct ones that crowd towards Γ. There the three- and four-phonon rates are interpolated, with the three-phonon ones near Γ calculated on meshes two and four times as fine. For longer waves than were calculated, both are taken to fall as the square of the frequency. What the full solution of the Boltzmann equation adds to the relaxation times' result was taken from a mesh of 2,025 wavevectors, and the tunnelling between branches was added."], "known_error": "This method missed our pass mark against measurements at 300 K. For 11 impurities that give few free carriers, r²SCAN's added thermal resistivity is typically off by a factor of 1.6, either way, where the mark was 1.5. The worst three are off by 2.5 to 3, and the conductivity itself typically by 22%. Of 21 pairs of their samples that differ clearly, 15 are in the right order. A twelfth impurity gave no result. No oxide is in that check. It's much worse for dopants that give free carriers. For five in Si, 3C-SiC and GaN, the measured added resistivity is typically four times r²SCAN's, and can be far more, probably because the carriers' own scattering is left out. So these values aren't those of a crystal with that many free carriers. The change in the force constants is cut off beyond the nearest atoms, in every method alike. Against r²SCAN's own forces for a frozen sound wave, on ten dopants, that put the bonds' part of the scattering off by about 10% in the middle of the acoustic band, and by a typical factor of 1.5 (2.7 at worst) at the lowest frequencies tested, either way. Against published calculations of 12 defects, r²SCAN's added resistivity is within 40% for nine. For three shallow dopants it's about two to four times smaller than theirs, which we haven't explained."}, "results": {"r²SCAN": {"mean_conductivity_at_300_K_without_free_carriers_W_per_m_K": {"pure": 45.6, "1e17 per cm³": 45.5, "1e18 per cm³": 44.9, "1e19 per cm³": 41.1, "1e20 per cm³": 29.1, "1e21 per cm³": 12.5}, "defects_per_cm3_that_lower_it_by": {"a tenth": 1e+19, "half": 2.3e+20}, "with_1e20_defects_per_cm3": {"fall_at_300_K_percent": 36, "added_thermal_resistivity_at_300_K_m_K_per_kW": 12, "conductivity_at_300_K_with_part_of_the_scattering_W_per_m_K": {"the change of mass alone": 43.6, "the change of the bonds alone": 30.5}, "other_conductivities_W_per_m_K": {"across c, at 300 K": {"pure": 44.1, "with_defects": 29.3}, "along c, at 300 K": {"pure": 48.6, "with_defects": 28.7}, "at 200 K": {"pure": 77.9, "with_defects": 41.2}, "at 400 K": {"pure": 31.5, "with_defects": 22.2}, "at 600 K": {"pure": 18.9, "with_defects": 14.8}, "with boundaries that limit free paths to 20 nm, at 300 K": {"pure": 11.0, "with_defects": 9.57}, "with boundaries that limit free paths to 100 nm, at 300 K": {"pure": 22.2, "with_defects": 16.8}, "with boundaries that limit free paths to 1000 nm, at 300 K": {"pure": 36.3, "with_defects": 23.8}}, "below_which_half_of_the_heat_is_carried_by_relaxation_times_at_300_K": {"frequency_THz": {"pure": 2.4}, "free_path_nm": {"pure": 98}}, "mean_scattering_rates_of_phonons_at_300_K_per_ns": {"1.5 THz": {"by_the_defects": 97, "by_their_mass_alone": 0.15, "by_their_bonds_alone": 73, "in_the_pure_crystal": 14}, "2 THz": {"by_the_defects": 45, "by_their_mass_alone": 0.65, "by_their_bonds_alone": 49, "in_the_pure_crystal": 22}, "3 THz": {"by_the_defects": 42, "by_their_mass_alone": 7.3, "by_their_bonds_alone": 39, "in_the_pure_crystal": 72}, "4 THz": {"by_the_defects": 22, "by_their_mass_alone": 6.5, "by_their_bonds_alone": 20, "in_the_pure_crystal": 120}}}, "the_guest's_neighbours": [{"to": "3 O", "distance_Å": 2.13, "stretching_constant_eV_per_Å2": 10.4}, {"to": "1 O", "distance_Å": 2.16, "stretching_constant_eV_per_Å2": 8.8}], "Zn's_neighbours_in_the_pure_crystal": [{"to": "3 O", "distance_Å": 1.97, "stretching_constant_eV_per_Å2": 6.0}, {"to": "1 O", "distance_Å": 1.98, "stretching_constant_eV_per_Å2": 5.6}], "principal_stiffnesses_against_moving_that_atom_alone_eV_per_Å2": {"Y": [15.4, 20.1, 20.1], "Zn in the pure crystal": [10.8, 11.5, 11.5]}}, "HSE06": {"mean_conductivity_at_300_K_without_free_carriers_W_per_m_K": {"pure": 51.5, "1e17 per cm³": 51.5, "1e18 per cm³": 50.8, "1e19 per cm³": 46.7, "1e20 per cm³": 33.6, "1e21 per cm³": 15.2}, "defects_per_cm3_that_lower_it_by": {"a tenth": 1.1e+19, "half": 2.6e+20}, "with_1e20_defects_per_cm3": {"fall_at_300_K_percent": 35, "added_thermal_resistivity_at_300_K_m_K_per_kW": 10, "conductivity_at_300_K_with_part_of_the_scattering_W_per_m_K": {"the change of mass alone": 49.3, "the change of the bonds alone": 35.6}, "other_conductivities_W_per_m_K": {"across c, at 300 K": {"pure": 50.4, "with_defects": 34.4}, "along c, at 300 K": {"pure": 53.7, "with_defects": 32.1}, "at 200 K": {"pure": 88.8, "with_defects": 49.0}, "at 400 K": {"pure": 35.4, "with_defects": 25.4}, "at 600 K": {"pure": 21.1, "with_defects": 16.8}, "with boundaries that limit free paths to 20 nm, at 300 K": {"pure": 11.0, "with_defects": 9.57}, "with boundaries that limit free paths to 100 nm, at 300 K": {"pure": 22.6, "with_defects": 17.2}, "with boundaries that limit free paths to 1000 nm, at 300 K": {"pure": 39.1, "with_defects": 25.8}}, "below_which_half_of_the_heat_is_carried_by_relaxation_times_at_300_K": {"frequency_THz": {"pure": 2.3}, "free_path_nm": {"pure": 140}}, "mean_scattering_rates_of_phonons_at_300_K_per_ns": {"1.5 THz": {"by_the_defects": 33, "by_their_mass_alone": 0.13, "by_their_bonds_alone": 22, "in_the_pure_crystal": 11}, "2 THz": {"by_the_defects": 71, "by_their_mass_alone": 0.53, "by_their_bonds_alone": 66, "in_the_pure_crystal": 18}, "3 THz": {"by_the_defects": 44, "by_their_mass_alone": 7.7, "by_their_bonds_alone": 38, "in_the_pure_crystal": 66}, "4 THz": {"by_the_defects": 26, "by_their_mass_alone": 7.3, "by_their_bonds_alone": 23, "in_the_pure_crystal": 130}}}, "the_guest's_neighbours": [{"to": "3 O", "distance_Å": 2.11, "stretching_constant_eV_per_Å2": 10.8}, {"to": "1 O", "distance_Å": 2.15, "stretching_constant_eV_per_Å2": 9.0}], "Zn's_neighbours_in_the_pure_crystal": [{"to": "3 O", "distance_Å": 1.98, "stretching_constant_eV_per_Å2": 5.6}, {"to": "1 O", "distance_Å": 1.99, "stretching_constant_eV_per_Å2": 5.2}], "principal_stiffnesses_against_moving_that_atom_alone_eV_per_Å2": {"Y": [16.1, 20.7, 20.7], "Zn in the pure crystal": [10.6, 11.4, 11.4]}}, "PBEsol": {"mean_conductivity_at_300_K_without_free_carriers_W_per_m_K": {"pure": 44.0, "1e17 per cm³": 43.9, "1e18 per cm³": 43.4, "1e19 per cm³": 40.1, "1e20 per cm³": 29.3, "1e21 per cm³": 13.4}, "defects_per_cm3_that_lower_it_by": {"a tenth": 1.2e+19, "half": 2.8e+20}, "with_1e20_defects_per_cm3": {"fall_at_300_K_percent": 33, "added_thermal_resistivity_at_300_K_m_K_per_kW": 11, "conductivity_at_300_K_with_part_of_the_scattering_W_per_m_K": {"the change of mass alone": 42.1, "the change of the bonds alone": 30.8}, "other_conductivities_W_per_m_K": {"across c, at 300 K": {"pure": 42.8, "with_defects": 29.7}, "along c, at 300 K": {"pure": 46.3, "with_defects": 28.6}, "at 200 K": {"pure": 75.2, "with_defects": 42.3}, "at 400 K": {"pure": 30.4, "with_defects": 22.2}, "at 600 K": {"pure": 17.9, "with_defects": 14.5}, "with boundaries that limit free paths to 20 nm, at 300 K": {"pure": 10.4, "with_defects": 9.07}, "with boundaries that limit free paths to 100 nm, at 300 K": {"pure": 20.8, "with_defects": 16.1}, "with boundaries that limit free paths to 1000 nm, at 300 K": {"pure": 34.5, "with_defects": 23.5}}, "below_which_half_of_the_heat_is_carried_by_relaxation_times_at_300_K": {"frequency_THz": {"pure": 2.2}, "free_path_nm": {"pure": 110}}, "mean_scattering_rates_of_phonons_at_300_K_per_ns": {"1.5 THz": {"by_the_defects": 57, "by_their_mass_alone": 0.16, "by_their_bonds_alone": 37, "in_the_pure_crystal": 13}, "2 THz": {"by_the_defects": 44, "by_their_mass_alone": 0.74, "by_their_bonds_alone": 50, "in_the_pure_crystal": 22}, "3 THz": {"by_the_defects": 37, "by_their_mass_alone": 7.1, "by_their_bonds_alone": 33, "in_the_pure_crystal": 77}, "4 THz": {"by_the_defects": 16, "by_their_mass_alone": 5.9, "by_their_bonds_alone": 16, "in_the_pure_crystal": 120}}}, "the_guest's_neighbours": [{"to": "3 O", "distance_Å": 2.12, "stretching_constant_eV_per_Å2": 10.5}, {"to": "1 O", "distance_Å": 2.14, "stretching_constant_eV_per_Å2": 9.0}], "Zn's_neighbours_in_the_pure_crystal": [{"to": "4 O", "distance_Å": 1.97, "stretching_constant_eV_per_Å2": 5.6}], "principal_stiffnesses_against_moving_that_atom_alone_eV_per_Å2": {"Y": [15.4, 19.4, 19.5], "Zn in the pure crystal": [10.4, 10.9, 10.9]}}}, "structure": {"host": {"cell_in_Å": {"r²SCAN": {"a": 3.241, "c": 5.22}, "HSE06": {"a": 3.255, "c": 5.244}, "PBEsol": {"a": 3.236, "c": 5.225}}, "sites_in_r²SCAN": [["Zn", "2b", 0.3333, 0.6667, -0.0003], ["O", "2b", 0.3333, 0.6667, 0.3793]], "starting_structure": "a measured one from the Crystallography Open Database"}, "the_guest's_place_in_r²SCAN_as_fractions_of_the_cell": [0.333, 0.666, 0.98], "nearby_atoms_in_r²SCAN_in_Å_from_the_guest_with_x_along_a_and_y_in_the_plane_of_a_and_b": [["Y", 0.0, 0.0, 0.0], ["O", 1.78, -1.02, -0.58], ["O", 0.0, 2.05, -0.58], ["O", -1.77, -1.02, -0.58], ["O", 0.0, 0.0, 2.16], ["O", 0.0, 0.0, -2.98], ["Zn", 1.7, -0.98, -2.59], ["Zn", 0.0, 1.96, -2.59], ["Zn", -1.7, -0.98, -2.59], ["Zn", -1.67, 2.89, 0.11], ["Zn", 1.67, -2.89, 0.11], ["Zn", 3.34, 0.0, 0.11], ["Zn", 1.67, 2.89, 0.11], ["Zn", -3.34, 0.0, 0.11], ["Zn", -1.67, -2.89, 0.11], ["Zn", 1.65, -0.95, 2.78], ["Zn", 0.0, 1.91, 2.78], ["Zn", -1.65, -0.95, 2.78]]}, "notes": {"on all the methods": ["These values are for this defect alone, spread at random, with no clusters or precipitates. The higher concentrations may be far more than the crystal can dissolve.", "A charged defect comes with free carriers or with other defects that balance its charge, and their own scattering is left out, as is any heat that carriers conduct. For a shallow dopant, the free carriers can scatter more than the dopant does.", "The charge's pull on the ions is included only within the supercell. In 16 tests in r²SCAN, carrying it on to 11 Å by Coulomb's law typically raised the added resistivity by about 10% (from −4 to +21%), so it's probably a little low here, unless other charges screen that pull. The rates at the lowest frequencies typically rose by half, and at most nearly threefold, while some others fell. In 56 more tests it moved the lowest resonance by over 10% in about a tenth, and at most by a factor of two.", "Spin–orbit coupling is left out.", "In r²SCAN, the added resistivity at 1e20 per cm³ changes by 2.8% without the finest mesh of wavevectors, by relaxation times, and by 9% if the second neighbours' own force constants come from the strain alone.", "The pure crystal's own force constants and scattering rates were calculated once beforehand, in 715 core-hours, which the runs below leave out.", "VASP prints its BRMIX warning once in a charged cell's first, rough run, since that starts from neutral atoms' density. That one is harmless."]}, "run_times": ["r²SCAN relaxation in VASP, 3 runs (72 to 192 atoms): 1,187 to 3,287 s each on 32 vCPUs (AMD EPYC, Intel Xeon).", "r²SCAN relaxation in VASP (72 atoms): 162 s on 16 vCPUs (AMD EPYC).", "r²SCAN force constants in VASP, 2 runs (72 atoms): 2,045 to 3,424 s each on 16 vCPUs (AMD EPYC).", "the change in the force constants, and the supercell's stability, 8 runs: 1 to 2 s each on 4 vCPUs (AMD EPYC, Intel Xeon).", "r²SCAN force constants in VASP, 3 runs (192 atoms): 3,147 to 3,967 s each on 32 vCPUs (AMD EPYC).", "the T-matrix, and the Boltzmann equation in phono3py, 3 runs: 179 to 223 s each on 16 vCPUs (Intel Xeon).", "the scattering's phase shifts, for any resonances, 3 runs: 53 to 72 s each on 16 vCPUs (AMD EPYC, Intel Xeon).", "HSE06 relaxation in VASP (72 atoms): 1,083 s on 32 vCPUs (AMD EPYC).", "HSE06 force constants in VASP, 3 runs (72 atoms): 1,534 to 1,831 s each on 32 vCPUs (AMD EPYC).", "PBEsol relaxation in VASP (72 atoms): 358 s on 16 vCPUs (AMD EPYC).", "PBEsol force constants in VASP (72 atoms): 1,165 s on 16 vCPUs (AMD EPYC)."]}